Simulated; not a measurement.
{"material": "amorphous SiO₂/largely crystalline HfO₂ with an oxide layer of 50% Ga and 50% Tc", "family": "dipole layers between amorphous silica and largely crystalline hafnia", "design": {"dopant": "Ga", "codopant": "Tc", "share": 50}, "added_cations_1e14_per_cm2": {"Ga": 3.63, "Tc": 3.63}, "method": "Learned potentials made this structure. NEP89 quenched the two films, and PET-MAD relaxed them, and then, with every mass set to 25 u, melted the middle of the stack at 5000 K, held it at 3200 K for 4.5 ps, cooled it to 1400 K in 9 ps and then to 100 K, and relaxed it. r²SCAN at 500 eV (PAW, Γ point, dipole correction) then relaxed it for up to 12 steps, towards 0.12 eV/Å. Atoms tagged 0 stayed where the potentials put them, and those tagged 2 moved as one body. The undoped stacks' and crystalline oxides' values were calculated beforehand in the DFT code, with the same PAW files. A threshold shift is the vacuum step of a blank, which is the same stack with a layer of HfO₂, less this stack's. In trials with Tc alone, no chain of bonds joined the silica to the hafnia in 8 of 11 cells. The shift of such a cell is that of two separate faces with the oxide between them, and not of a bonded gate stack.", "check_against_measurements": "This method missed its check: for six elements, differences between mean shifts were 0.32 V off, where 0.25 was allowed and predicting no change gives 0.44. That supports a large change's direction, and not its size. The other quantities are unchecked. No measured shift was compared for Ga. No measured shift was compared for Tc.", "limits": "There is no silicon channel, gate metal or fixed charge, and the layer was put at the interface by hand. The potentials have no explicit long-range electrostatics. PET-MAD's energies favour large dipoles more than r²SCAN's do, so it probably exaggerates differences between layers. The slab's free faces can set its gap. The melt's height is fixed by an assumed volume for each oxide, which the added thickness mostly repeats.", "note": "This is one small glass. Its step scatters from glass to glass by 0.6 to 1.2 V, depending on the layer, so only the mean of many is a prediction. A state's shares are as the DFT code divides it among the atoms, and another division would give other shares.", "zero_of_the_shifts": "The blank only adds HfO₂ to HfO₂, which should shift nothing, yet its vacuum step lies 0.26 ± 0.05 V from that of the stack with no layer, for an unknown cause. So the zero of these shifts is unsure by about that much, and those from the blank were mostly more negative than the measured ones. This layer's mean shift is negative from the blank and positive from the stack with no layer, so the calculation doesn't show which way it moves a threshold.", "threshold_shift_of_all_cells_V": {"mean": -0.066, "standard_error": 0.079, "cells": 108, "mean_from_the_stack_with_no_layer": 0.228}, "r2SCAN": {"vacuum_step_hafnia_less_silica_eV": -0.958, "slab_gap_eV": 1.194, "highest_filled_state_shares": {"Si": 0.0, "O": 0.95, "Hf": 0.04, "Ga": 0.0, "Tc": 0.0}, "lowest_empty_state_shares": {"Si": 0.0, "O": 0.46, "Hf": 0.03, "Ga": 0.0, "Tc": 0.51}, "threshold_shift_V": -0.309, "largest_force_left_eV_per_angstrom": 0.114, "dopants": {"Ga": {"effective_coordination_number": 3.71, "oxygen_bond_angstrom": 1.833, "share_of_its_oxygens_on_Si": 0.5, "share_of_its_oxygens_on_Hf": 0.36}, "Tc": {"effective_coordination_number": 4.51, "oxygen_bond_angstrom": 1.763, "share_of_its_oxygens_on_Si": 0.0, "share_of_its_oxygens_on_Hf": 0.63}}, "Si_O_Si_bridges": 44, "oxygens_on_one_Si": 8, "O_O_bonds": 0}, "structure_from_the_learned_potentials": {"cell_angstrom": [10.5, 10.5, 31.0], "elements": "Si O Si O O O O O O Si O O Si O O O Si O O O Si O O O Si O O O O O Si O Si Si Si Si Si Si O O O O O Si Si O O O Si O O Si O Si Si O O Si O Si O O O O Si O O O O O Si O O O O Hf O O O O Hf O O Hf O Hf Hf O O O O O Hf O Hf O Hf O Hf Hf Hf O Hf O Hf O Hf O Hf O O Hf O O Hf O Hf O O O O O O Hf Hf Hf Hf O O O O Hf O O O O O O O O O Hf O O O O O O O Ga O O O O Tc O Ga Ga O Ga Tc O O O O O Tc O Tc O O O", "tags": "1101011001111011100000001111101011110001110010010010100110011011100100011222211212221212111121121112121222112221121122111211122112222222111122121111111111111111111111111111", "positions_angstrom": [[9.139, 4.023, 13.002], [5.28, 2.965, 12.894], [9.562, 9.841, 6.764], [10.043, 8.0, 12.176], [8.583, 8.67, 6.156], [10.465, 3.227, 12.343], [2.291, 1.77, 12.282], [3.155, 3.699, 8.319], [9.185, 4.072, 6.059], [3.566, 5.54, 11.729], [2.514, 0.24, 10.153], [0.395, 10.378, 11.644], [7.87, 8.363, 9.91], [2.905, 9.26, 8.051], [3.952, 8.535, 10.426], [5.97, 3.527, 10.287], [2.711, 9.204, 9.63], [1.441, 1.63, 7.754], [7.373, 2.01, 6.238], [2.531, 6.176, 7.769], [7.741, 3.559, 6.69], [5.068, 5.57, 8.048], [2.299, 7.861, 5.828], [6.284, 1.317, 8.51], [1.961, 0.251, 11.671], [1.361, 3.009, 10.103], [9.378, 8.976, 9.834], [5.154, 5.292, 12.028], [7.22, 0.443, 12.819], [8.574, 0.166, 7.78], [6.481, 0.562, 14.259], [7.752, 3.458, 8.345], [3.847, 8.426, 12.061], [6.922, 2.529, 9.424], [6.066, 3.923, 11.888], [6.721, 0.436, 11.262], [7.122, 0.737, 7.253], [2.515, 6.272, 6.151], [0.587, 4.054, 7.774], [2.848, 9.682, 12.532], [5.135, 0.744, 11.207], [3.394, 5.626, 10.132], [2.121, 0.061, 5.85], [1.067, 1.28, 6.185], [8.805, 6.948, 12.344], [4.037, 5.784, 5.674], [10.129, 0.573, 5.851], [1.375, 8.421, 10.174], [3.575, 5.255, 8.603], [0.416, 9.106, 7.275], [7.651, 3.957, 12.284], [7.108, 8.424, 6.854], [9.557, 5.557, 12.677], [5.492, 5.781, 6.488], [1.964, 9.177, 6.725], [6.953, 9.5, 10.568], [5.267, 8.547, 12.75], [1.657, 3.068, 8.491], [7.347, 8.009, 8.414], [1.455, 3.203, 11.712], [7.966, 7.066, 10.918], [6.373, 9.893, 6.695], [3.179, 6.967, 12.396], [2.483, 4.374, 12.173], [0.034, 8.922, 10.951], [0.985, 2.749, 5.476], [1.237, 5.369, 5.603], [7.655, 1.603, 10.555], [6.233, 7.219, 6.222], [6.572, 4.59, 6.162], [0.334, 4.105, 6.173], [7.851, 7.216, 13.608], [7.55, 6.696, 21.853], [2.349, 8.153, 23.703], [0.586, 3.22, 25.518], [4.098, 7.04, 23.99], [5.844, 5.633, 23.504], [0.555, 9.416, 21.676], [4.164, 1.501, 21.872], [7.602, 0.413, 25.455], [5.867, 0.08, 21.379], [4.094, 3.224, 25.517], [0.593, 0.411, 25.461], [4.092, 1.789, 23.992], [5.354, 10.081, 17.009], [0.598, 7.037, 23.997], [0.632, 8.026, 20.149], [7.59, 3.223, 25.514], [3.928, 5.275, 17.119], [3.961, 7.883, 17.983], [5.7, 9.24, 19.842], [4.156, 4.245, 21.677], [9.34, 4.372, 25.091], [7.687, 2.982, 18.37], [5.857, 5.42, 21.399], [2.336, 0.376, 23.506], [9.36, 0.119, 21.376], [5.941, 3.93, 19.892], [9.382, 5.38, 21.405], [2.34, 4.372, 25.092], [2.32, 0.098, 21.373], [5.842, 2.904, 23.696], [8.073, 2.957, 16.233], [4.091, 5.664, 25.458], [0.588, 1.786, 23.989], [4.104, 8.472, 25.518], [7.422, 7.978, 19.894], [0.565, 6.778, 21.848], [5.843, 4.374, 25.086], [7.598, 8.472, 25.516], [5.849, 8.156, 23.695], [4.034, 8.058, 20.225], [0.671, 4.298, 21.54], [9.341, 5.632, 23.511], [2.388, 5.367, 21.373], [7.605, 1.588, 21.866], [9.351, 9.625, 25.087], [9.352, 8.154, 23.703], [7.551, 4.196, 21.557], [2.506, 1.499, 19.955], [9.274, 6.87, 19.971], [0.603, 8.469, 25.524], [3.794, 3.241, 15.33], [4.175, 2.76, 20.235], [0.885, 2.845, 19.965], [7.593, 1.788, 23.985], [5.851, 9.622, 25.087], [2.338, 9.228, 19.843], [5.803, 6.728, 19.85], [5.846, 0.38, 23.504], [7.589, 5.665, 25.464], [7.598, 7.04, 23.991], [4.095, 0.413, 25.46], [2.339, 2.9, 23.706], [9.347, 0.379, 23.5], [2.334, 5.628, 23.508], [9.937, 9.648, 19.446], [9.28, 3.502, 20.264], [4.11, 6.786, 21.851], [4.372, 2.681, 17.985], [0.592, 5.661, 25.468], [2.35, 9.622, 25.092], [7.697, 9.422, 21.374], [9.34, 2.907, 23.698], [8.557, 1.162, 19.786], [5.952, 1.534, 19.976], [2.311, 6.766, 19.938], [0.513, 1.508, 21.647], [8.946, 4.978, 16.876], [6.416, 8.131, 14.032], [4.065, 9.497, 21.694], [2.574, 3.989, 19.808], [8.524, 0.778, 16.922], [8.994, 3.542, 14.541], [4.371, 8.715, 16.556], [7.651, 8.517, 17.983], [4.361, 1.456, 12.692], [7.357, 9.856, 16.872], [1.102, 5.141, 16.14], [9.665, 0.629, 18.363], [7.531, 2.816, 20.143], [6.954, 1.766, 15.178], [2.971, 9.211, 15.805], [7.025, 9.653, 15.01], [4.871, 0.506, 14.156], [0.286, 2.007, 18.256], [0.028, 5.577, 17.352], [0.209, 7.261, 17.686], [4.606, 3.805, 16.686], [0.416, 4.737, 18.791], [6.339, 4.056, 16.32], [5.293, 7.631, 15.508]]}, "structure_after_r2SCAN": {"cell_angstrom": [10.5, 10.5, 31.0], "elements": "Si O Si O O O O O O Si O O Si O O O Si O O O Si O O O Si O O O O O Si O Si Si Si Si Si Si O O O O O Si Si O O O Si O O Si O Si Si O O Si O Si O O O O Si O O O O O Si O O O O Hf O O O O Hf O O Hf O Hf Hf O O O O O Hf O Hf O Hf O Hf Hf Hf O Hf O Hf O Hf O Hf O O Hf O O Hf O Hf O O O O O O Hf Hf Hf Hf O O O O Hf O O O O O O O O O Hf O O O O O O O Ga O O O O Tc O Ga Ga O Ga Tc O O O O O Tc O Tc O O O", "tags": "1101011001111011100000001111101011110001110010010010100110011011100100011222211212221212111121121112121222112221121122111211122112222222111122121111111111111111111111111111", "positions_angstrom": [[9.186, 4.073, 12.911], [5.353, 2.977, 12.869], [9.562, 9.841, 6.764], [10.046, 8.062, 12.173], [8.583, 8.67, 6.156], [10.517, 3.273, 12.296], [2.342, 1.788, 12.265], [3.155, 3.699, 8.319], [9.185, 4.072, 6.059], [3.607, 5.566, 11.72], [2.545, 0.252, 10.142], [0.432, 10.41, 11.63], [7.892, 8.389, 9.895], [2.905, 9.26, 8.051], [3.983, 8.549, 10.408], [5.961, 3.536, 10.263], [2.733, 9.212, 9.628], [1.441, 1.63, 7.754], [7.373, 2.01, 6.238], [2.531, 6.176, 7.769], [7.741, 3.559, 6.69], [5.068, 5.57, 8.048], [2.299, 7.861, 5.828], [6.284, 1.317, 8.51], [2.0, 0.266, 11.66], [1.391, 3.007, 10.1], [9.406, 8.991, 9.81], [5.193, 5.315, 12.007], [7.28, 0.507, 12.775], [8.574, 0.166, 7.78], [6.554, 0.675, 14.211], [7.752, 3.458, 8.345], [3.904, 8.45, 12.042], [6.917, 2.539, 9.409], [6.102, 3.952, 11.852], [6.749, 0.475, 11.231], [7.122, 0.737, 7.253], [2.515, 6.272, 6.151], [0.587, 4.054, 7.774], [2.899, 9.704, 12.516], [5.164, 0.776, 11.191], [3.406, 5.649, 10.128], [2.121, 0.061, 5.85], [1.067, 1.28, 6.185], [8.815, 7.006, 12.335], [4.037, 5.784, 5.674], [10.129, 0.573, 5.851], [1.398, 8.438, 10.185], [3.575, 5.255, 8.603], [0.416, 9.106, 7.275], [7.694, 3.992, 12.214], [7.108, 8.424, 6.854], [9.578, 5.612, 12.615], [5.492, 5.781, 6.488], [1.964, 9.177, 6.725], [6.994, 9.545, 10.542], [5.337, 8.588, 12.696], [1.657, 3.068, 8.491], [7.347, 8.009, 8.414], [1.514, 3.224, 11.698], [7.975, 7.107, 10.914], [6.373, 9.893, 6.695], [3.236, 6.995, 12.394], [2.541, 4.386, 12.165], [0.051, 8.959, 10.938], [0.985, 2.749, 5.476], [1.237, 5.369, 5.603], [7.683, 1.638, 10.527], [6.233, 7.219, 6.222], [6.572, 4.59, 6.162], [0.334, 4.105, 6.173], [7.873, 7.276, 13.609], [7.651, 6.993, 21.745], [2.453, 8.451, 23.606], [0.69, 3.518, 25.421], [4.202, 7.337, 23.892], [5.948, 5.931, 23.407], [0.655, 9.702, 21.602], [4.268, 1.791, 21.759], [7.706, 0.711, 25.358], [5.979, 0.376, 21.29], [4.198, 3.522, 25.419], [0.697, 0.709, 25.364], [4.196, 2.086, 23.894], [5.483, 10.347, 16.95], [0.702, 7.334, 23.899], [0.738, 8.322, 20.074], [7.694, 3.52, 25.417], [4.105, 5.576, 17.002], [4.016, 8.204, 17.924], [5.813, 9.528, 19.766], [4.263, 4.527, 21.57], [9.445, 4.67, 24.994], [7.803, 3.281, 18.282], [5.944, 5.719, 21.319], [2.441, 0.674, 23.409], [9.472, 0.417, 21.294], [6.056, 4.208, 19.806], [9.497, 5.686, 21.321], [2.444, 4.669, 24.994], [2.419, 0.392, 21.283], [5.946, 3.202, 23.599], [8.154, 3.097, 16.129], [4.195, 5.961, 25.36], [0.692, 2.084, 23.892], [4.208, 8.77, 25.421], [7.523, 8.257, 19.842], [0.663, 7.062, 21.755], [5.947, 4.671, 24.988], [7.702, 8.77, 25.419], [5.953, 8.454, 23.597], [4.136, 8.361, 20.143], [0.766, 4.59, 21.41], [9.445, 5.93, 23.413], [2.49, 5.658, 21.273], [7.704, 1.894, 21.768], [9.455, 9.922, 24.99], [9.456, 8.452, 23.605], [7.657, 4.492, 21.468], [2.602, 1.788, 19.846], [9.394, 7.149, 19.884], [0.707, 8.767, 25.426], [3.85, 3.511, 15.245], [4.262, 3.042, 20.134], [0.998, 3.136, 19.844], [7.698, 2.086, 23.888], [5.955, 9.919, 24.989], [2.437, 9.529, 19.759], [5.903, 7.004, 19.76], [5.95, 0.677, 23.407], [7.693, 5.963, 25.366], [7.702, 7.337, 23.893], [4.199, 0.711, 25.362], [2.443, 3.198, 23.609], [9.451, 0.677, 23.402], [2.438, 5.926, 23.411], [10.061, 9.947, 19.362], [9.375, 3.726, 20.2], [4.214, 7.071, 21.751], [4.463, 2.96, 17.891], [0.696, 5.959, 25.371], [2.454, 9.92, 24.994], [7.809, 9.725, 21.297], [9.444, 3.204, 23.6], [8.616, 1.42, 19.684], [6.07, 1.828, 19.872], [2.405, 7.062, 19.848], [0.611, 1.801, 21.523], [9.091, 5.155, 16.682], [6.472, 8.262, 14.018], [4.169, 9.793, 21.605], [2.682, 4.285, 19.704], [8.623, 1.016, 16.828], [9.072, 3.603, 14.45], [4.399, 9.059, 16.506], [7.774, 8.755, 17.927], [4.391, 1.491, 12.672], [7.481, 10.066, 16.798], [1.269, 5.392, 16.012], [9.752, 0.912, 18.281], [7.636, 3.124, 20.033], [6.99, 1.904, 15.115], [2.978, 9.638, 15.855], [7.148, 9.785, 14.958], [4.944, 0.549, 14.133], [0.342, 2.315, 18.143], [0.14, 5.797, 17.187], [0.234, 7.481, 17.507], [4.699, 4.07, 16.578], [0.508, 4.996, 18.663], [6.433, 4.245, 16.187], [5.235, 7.922, 15.45]]}, "run_times": ["melt and quench of 2 cells with the learned potential PET-MAD, 64 runs (172 atoms): 3,094 to 6,171 s each on 4 vCPUs (AMD EPYC, Intel Xeon).", "r²SCAN relaxation, 128 runs (172 atoms): 133 to 1,219 s each on 16 vCPUs (AMD EPYC, Intel Xeon).", "HSE06 single point, 4 runs (172 atoms): 680 to 1,584 s each on 16 vCPUs (AMD EPYC, Intel Xeon)."]}